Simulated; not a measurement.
{"formula": "CuIn3P2Te2", "space_group": "P-4m2", "property": "electric field gradients and quadrupole couplings", "method": {"name": "r²SCAN+rVV10", "program": "dft", "known_error": "In our tests on 74 crystals, 83 quadrupole couplings of various elements lay typically 10% from the measured ones, and within 25% four times in five, though small ones can be far off."}, "notes": ["The gradients are for atoms at rest. Vzz is the tensor's principal value of largest size. A coupling is the size of eQVzz/h, for the isotope's tabulated quadrupole moment Q (Stone, IAEA, INDC(NDS)-0833, 2021). A site's number counts its element's sites in the structure's order.", "Spin–orbit coupling is left out, which can move the gradients at and beside In and Te. In our tests it moved some heavy elements' by next to nothing, and Bi's in Bi₂Se₃ by over half.", "The remaining notes are on the crystal's structure and ground state.", "The ground state's two gaps alone don't show whether spin–orbit coupling has inverted the bands.", "r²SCAN+rVV10 puts Cu's and Ag's filled d levels too high, so such a compound's gap is typically 0.6 to 1.1 eV too narrow, and can close.", "With spin–orbit coupling a gap in r²SCAN+rVV10 is usually too narrow, unless the bands are inverted, so it needn't be nearer the real one than the gap without."], "structure": {"cell": {"a": 4.264, "c": 12.131}, "sites": [["Cu", "1a", 0, 0, 0], ["In", "1d", 0, 0, 0.5], ["In", "2f", 0.5, 0.5, 0.2638], ["P", "2g", 0, 0.5, 0.3816], ["Te", "2g", 0, 0.5, 0.8846]], "relaxed_in": "r²SCAN+rVV10", "starting_structure": "a calculated one, made by putting other elements into a structure from the Materials Project or the Crystallography Open Database and relaxing it with the learned potential PET-OMat"}, "values": {"sites": {"Cu": {"Vzz_1e21_V_per_m2": -1.05, "asymmetry": 0.0, "Vzz_axis": "along c", "isotope": "63Cu", "quadrupole_coupling_size_MHz": 5.59, "highest_NQR_line_MHz": 2.79}, "In1": {"Vzz_1e21_V_per_m2": 2.2, "asymmetry": 0.0, "isotope": "115In", "quadrupole_coupling_size_MHz": 41.0, "highest_NQR_line_MHz": 6.84}, "In2": {"Vzz_1e21_V_per_m2": 4.12, "asymmetry": 0.74, "isotope": "115In", "quadrupole_coupling_size_MHz": 76.8, "highest_NQR_line_MHz": 12.2}, "P": {"Vzz_1e21_V_per_m2": -0.76, "asymmetry": 0.52}, "Te": {"Vzz_1e21_V_per_m2": -26.4, "asymmetry": 0.16}}}, "ground_state": {"method": "r²SCAN+rVV10", "program": "dft", "energy_above_hull_meV_per_atom": 12, "magnetic_order": "none"}, "notes_on_the_results": {"notes": ["By Löwdin's projections, Cu's d orbitals hold 9.84 electrons, and dxy + dx²−y² − (dxz + dyz)/2 − dz² is −0.02, with z along the axis of Vzz. These counts move charge from anions to cations, so they compare only between sites with like neighbours, and to about 0.03 electron. A positive imbalance makes Vzz more positive, but uneven p orbitals, which aren't counted, often outweigh it."]}, "run_times": {"this_property": ["r²SCAN+rVV10 single point with electric field gradients (8 atoms, 243 k-points): 14 s on 4 vCPUs (AMD EPYC).", "r²SCAN+rVV10 single point (8 atoms, 243 k-points): 18 s on 4 vCPUs (AMD EPYC).", "Together these used 2.1 vCPU-minutes."]}}